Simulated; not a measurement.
{"formula": "FeAs3O9", "space_group": "Cc", "property": "relaxed structure and formation energy", "method": {"name": "r²SCAN+U (U = 2.5 eV on Fe)", "program": "dft", "known_error": "On oxides and halides with a U in our tests, it missed measured formation enthalpies by 0.03 eV per atom and volumes by 1% on average. Its competing phases and elements may have used any of our builds. Put on one zero, their energies agreed within 0.13 meV per atom in nine of ten, but about one magnetic run in fifty ended in another state."}, "notes": ["A learned potential took the relaxation's first steps, and DFT finished it. No distortion of lower symmetry was looked for, except any that an order of spins or orbitals brings, so the crystal may be unstable against one.", "The hull is built from a list of measured and predicted phases of these elements, in the same method. Most of those were relaxed by a learned potential and then loosely by DFT, which in a few left the potential's cell as it was.", "The energies of the metals with a U, and of O₂, F₂ and Cl₂, each have a shift that is fitted to measured formation enthalpies.", "A label such as As1 counts that element's sites, in the structure's order.", "The formation energy is relative to Fe's fitted energy, black As (not its usual form) and O₂'s fitted energy.", "Our list of phases has no other structure of this formula, so none was compared.", "In our tests on oxides, the gap in r²SCAN with a U missed measured ones by 0.5 eV on average, and was about as often too wide as too narrow.", "r²SCAN+U can choose the wrong magnetic order, or give one to a crystal that really has none."], "structure": {"cell": {"a": 13.671, "b": 6.713, "c": 9.796, "beta": 127.26}, "sites": [["Fe", "4a", 0, 0.2339, 0], ["As", "4a", 0.132, 0.105, 0.8184], ["As", "4a", 0.2386, 0.454, 0.724], ["As", "4a", 0.3665, 0.0793, 0.6778], ["O", "4a", 0.0164, 0.1055, 0.829], ["O", "4a", 0.1256, 0.0507, 0.1839], ["O", "4a", 0.1426, 0.345, 0.7632], ["O", "4a", 0.1506, 0.3857, 0.0702], ["O", "4a", 0.2601, 0.2688, 0.6186], ["O", "4a", 0.2785, 0.0911, 0.0129], ["O", "4a", 0.3644, 0.4708, 0.4084], ["O", "4a", 0.4031, 0.029, 0.3538], ["O", "4a", 0.4758, 0.1673, 0.6714]], "relaxed_in": "r²SCAN+U (U = 2.5 eV on Fe)", "before_relaxation": {"source": "a calculated one from the Alexandria database", "space_group": "Cc", "cell": {"a": 13.954, "b": 6.807, "c": 9.984, "beta": 127.14}, "sites": [["Fe", "4a", 0, 0.2345, 0], ["As", "4a", 0.1321, 0.1045, 0.8199], ["As", "4a", 0.239, 0.4547, 0.7259], ["As", "4a", 0.3665, 0.0803, 0.6771], ["O", "4a", 0.0174, 0.1059, 0.8325], ["O", "4a", 0.1233, 0.0505, 0.1826], ["O", "4a", 0.1435, 0.3474, 0.7673], ["O", "4a", 0.1495, 0.3853, 0.072], ["O", "4a", 0.2591, 0.2693, 0.6178], ["O", "4a", 0.2795, 0.0919, 0.0124], ["O", "4a", 0.3651, 0.4681, 0.4083], ["O", "4a", 0.404, 0.0294, 0.3534], ["O", "4a", 0.4752, 0.1688, 0.6692]]}}, "values": {"formation_energy_eV_per_atom": -1.397, "energy_above_hull_meV_per_atom": 23, "band_gap_eV": 3.04, "gap_is_direct": false, "least_direct_gap_eV": 3.08, "density_g_per_cm3": 3.94, "volume_Å3_per_atom": 13.76, "magnetic_order": "antiferromagnetic", "kind_of_order_is_decided_in_this_method": true, "net_moment_μB_per_formula_unit": 0.0, "dimensions_of_bonding": 3, "is_polar": true, "nearest_neighbours_Å": {"As–O": 1.64, "Fe–O": 1.99}, "neighbours": {"Fe": "6 O (1 at 1.99, 4 at 2.01 and 1 at 2.03 Å) [FeO₆ octahedron, angles 82 to 101°]", "As1, As2 and As3": "4 O at 1.64 to 1.75 Å [AsO₄ tetrahedron, angles 98 to 120°]", "O1, O2, O4, O7, O8 and O9": "1 As at 1.64 to 1.65 Å and 1 Fe at 1.99 to 2.03 Å (As–O–Fe 130 to 140°)", "O3, O5 and O6": "2 As at 1.73 to 1.75 Å (133 to 138° apart)"}, "lowest_mixture_of_other_formulas": [{"formula": "As2O5", "space_group": "P2_12_12_1", "share_of_atoms": 0.538, "formation_energy_eV_per_atom": -1.315, "structure_is_from": "the Materials Project"}, {"formula": "FeAsO4", "space_group": "Pbcn", "share_of_atoms": 0.462, "formation_energy_eV_per_atom": -1.542, "structure_is_from": "our own calculations"}], "energy_above_that_mixture_meV_per_atom": 23}, "notes_on_the_results": {"notes": ["Through its 6 O, Fe shares corners with 6 As. Through its 4 O, each As shares corners with 2 Fe and 2 As (As–O–As 133 to 138°).", "The FeAsO₄ in the mixture lies 3 meV per atom below a measured form, which is in space group P2_1/c (COD 1544550).", "Occupations of the d shells' natural orbitals, out of 1 for each spin, with U = 2.5 eV on Fe: Fe, majority 0.99 × 5 and minority 0.23, 0.22, 0.09, 0.08, 0.07.", "The band gap is indirect, from Γ to the zone-boundary point k = (0.5, 0.5, 0). The least direct gap lies at Γ. Here k is in the reciprocal axes of the conventional cell."]}, "run_times": {"relaxation_and_ground_state": ["The learned potential PET-OMat, first guess at the structure, which DFT may not use (26 atoms): 9 s on 4 vCPUs (Intel Xeon).", "r²SCAN+U single point, 4 runs (26 atoms): from 22 s (36 k-points, light settings) to 2.6 min (120 k-points, spin-polarised) on 4 vCPUs, summing to 3.9 min.", "r²SCAN+U single point, 12 runs (spin-polarised): from 12 s (26 atoms, 32 k-points, light settings) to 52 s (26 atoms, 120 k-points) on 16 vCPUs (AMD EPYC), summing to 4.5 min.", "r²SCAN+U relaxation (26 atoms, 30 k-points, spin-polarised, 6 steps): 1.9 min on 4 vCPUs (Intel Xeon Platinum 8488C).", "r²SCAN+U single point with band energies, 2 runs (26 atoms, 120 k-points, spin-polarised): 6 s (bands at 60 k-points) and 6 s (bands at 106 k-points) on one H100 GPU.", "r²SCAN+U single point with band energies (26 atoms, 120 k-points, bands at 81 k-points, spin-polarised): 2.8 min on 16 vCPUs (Intel Xeon).", "Together these used 2.3 vCPU-hours and 12 s of an H100."]}}